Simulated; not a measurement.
{"material": "perovskite SrTiO₃ with 1 La for Sr and 1 Al for Ti in 4 formula units, in the lowest arrangement found, as a (111) film at 0% biaxial strain", "wanted": "its permittivity, soft modes and gap, as a capacitor's dielectric", "series": ["perovskite SrTiO₃ with 1 La for Sr and 1 Al for Ti in 4 formula units, in the lowest arrangement found, as a (hkl) film at 0% biaxial strain: the film's plane changes", "perovskite SrTiO₃ with 1 La for Sr and 1 Al for Ti in 4 formula units, in the lowest arrangement found, as a (111) film under biaxial strain: the strain changes"], "method": "Plane-wave PAW DFT in VASP 6.6.1 (a patched build, r10), at 0 K and without spin, in a neutral periodic cell, Sr₃LaTi₃AlO₁₂. It has a cutoff of 600 eV, mostly the GW potentials, a correction for Pulay stress, and 16 k-points, moved a quarter of a step off Γ. The learned potential PET-MAD searched for distortions from 33 shaken starts, and PBEsol relaxed its lowest 2 minima and went on from the lowest. As the cell repeats, its added La and Al atoms form endless rows of sites under 4 Å apart. Each functional relaxed the atoms and the lattice itself, and went on downhill wherever a vibration at Γ was unstable, alone or with a strain, whose stiffness was taken from the learned potential. So only distortions with this cell's period were tried. The film is a bulk cell with no surfaces, which can stretch and shear out of its plane. Its strain is counted from the stress-free cell's lattice in the same functional, made cubic at its own volume, and is positive in tension. Force constants are by central differences: along all 57 directions in PBEsol, and along the soft and polar ones (13 in r²SCAN+rVV10 and 14 in the LDA) in the others, with PBEsol's between the rest. Optical permittivities and Born charges are by perturbation theory, which VASP doesn't have for meta-GGAs. So each permittivity that is labelled r²SCAN+rVV10 has that functional's structure and forces, but PBEsol's optical part and Born charges on that structure. For fields of 1 MV/cm, the atoms are relaxed at fixed strain under the field's forces on their zero-field Born charges, with the symmetry that the field leaves. Gaps are on a finer mesh through Γ. A hybrid's is for the r²SCAN+rVV10 structure, as PBEsol's gap there plus the hybrid's change from it on a coarse mesh. The dielectric-dependent hybrid is PBE0 with its share of exact exchange set to 1 over PBEsol's mean optical permittivity there.", "definitions": "Permittivities are relative and at fixed strain, for one domain with classical ions at 0 K, and have no part from moving walls, hopping defects or carriers. a, b and c are the conventional axes of the ideal perovskite structure, as this cell deforms them. Where it shears them, values along a, b and c are along the three perpendicular directions that lie nearest to them. A mean is a third of the trace. A numerical range is for every force constant being 0.1 eV/Å² stiffer or softer, and a permittivity is given as over a value where a direction that carries a dipole is too flat to resolve. The permittivity between two fields is the change in electric displacement over the change in field, each applied to the relaxed cell. An axis's soft mode is the lowest transverse vibration that gives at least a tenth of the ions' permittivity along it, or else the one that gives most. Where several give about a tenth, a slight change in the forces can change which that is. Even with no strain, a film's plane can split equal vibrations, and so their share. A negative frequency is an imaginary one. A polar distortion is one that allows a polarisation which the ions on their ideal sites wouldn't, and may be only a dopant's off-centring. Shifts are from the nearest ideal sites, less the anions' mean shift. Their polarisation has no part from the electrons, and includes that of the atoms that move around a dopant or vacancy, which isn't ferroelectricity. Space groups hold within 0.012 Å, and coordinations are Hoppe's effective ones. A cell's framework is the bonds of the cations on Ti's sites, up to 1.3 times each one's mean length. The cell counts as its phase while it keeps most of the ideal framework's bonds, gains few others, and keeps roughly its shape, so it may be tilted, distorted, or rebuilt around a dopant.", "known_errors": ["Against measurements, where the first method is judged by marks that were set beforehand. In these checks alone, a cell with any polar distortion counts as having a 1/ε of 0, since none of the measured crystals is ferroelectric.", "1/ε of titanates and KTaO₃ at room temperature, in r²SCAN+rVV10, PBEsol and the LDA: 5 values are off by a mean 46%, 61% and 32%, or with signs −43%, −61% and −12% (mark 20%). That misses. Scored again afterwards, with each polar cell's own permittivity: 5 values are off by a mean 36%, 42% and 32%, or with signs −33%, −41% and −12%.", "1/ε of rutile, titanates and BaZrO₃ under 50 K, in r²SCAN+rVV10, PBEsol and the LDA: 6 values are off by a mean 32%, 49% and 31%, or with signs −27%, −49% and −2.7% (mark 20%). That misses.", "1/ε between undoped oxides or their axes, in r²SCAN+rVV10, PBEsol and the LDA: 20 changes are off by 23%, 24% and 26% of their mean size (mark 50%); the sign is right in 20, 20 and 20 of 20 (mark 80%). That passes. Scored again afterwards, with each polar cell's own permittivity: 20 changes are off by 24%, 26% and 26% of their mean size; the sign is right in 20, 19 and 20 of 20.", "1/ε with doping or alloying, in rutile, perovskites and MgO, where Al in rutile has only a sign, in r²SCAN+rVV10, PBEsol and the LDA: 7 changes are off by 132%, 122% and 136% of their mean size (mark 50%); the sign is right in 8, 5 and 7 of 10 (mark 80%). That misses. Scored again afterwards, with each polar cell's own permittivity: 7 changes are off by 62%, 72% and 63% of their mean size; the sign is right in 8, 6 and 7 of 10.", "Whether a crystal, alloy or strained film is ferroelectric when cold, in r²SCAN+rVV10, PBEsol and the LDA: it's right in 17, 15 and 17 of 19 (mark 80%). That passes.", "Anatase's soft mode under strain, with no measurement on strained rutile, in r²SCAN+rVV10, PBEsol and the LDA: 3 changes are off by 113%, 121% and 62% of their mean size (mark 50%); the sign is right in 3, 3 and 3 of 3 (mark 100%). That misses.", "SrTiO₃'s permittivity between ±1 MV/cm at room temperature, from a fit that is probably extrapolated, and which of two directions in rutile a field lowers more, in r²SCAN+rVV10, PBEsol and the LDA: 1 value is off by 39%, 54% and 17%, or with signs 39%, 54% and 17% (mark 30%); the sign is right in 1, 1 and 1 of 1 (mark 100%). That misses.", "Undoped oxides' soft modes at room temperature, in r²SCAN+rVV10, PBEsol and the LDA: 11 values are off by a mean 17%, 27% and 15%, or with signs −14%, −27% and −9% (mark 15%). That misses.", "Lattice constants from rutile to RuO₂, IrO₂ and SnO₂, in r²SCAN+rVV10, PBEsol and the LDA: 6 changes are off by 10%, 17% and 16% of their mean size (mark 20%); the sign is right in 6, 6 and 6 of 6 (mark 100%). That passes.", "Undoped oxides' lattice constants at room temperature, in r²SCAN+rVV10, PBEsol and the LDA: 12 values are off by a mean 0.2%, 0.3% and 1.2%, or with signs −0.2%, −0.3% and −1.2% (mark 0.5%). That passes.", "Undoped oxides' optical permittivity, which for the first method is PBEsol's on its structure, in r²SCAN+rVV10, PBEsol and the LDA: 7 values are off by a mean 15%, 16% and 15%, or with signs 15%, 16% and 15% (mark 10%). That misses.", "Undoped oxides' gaps, mostly optical ones, in HSE06, the dielectric-dependent hybrid, r²SCAN+rVV10, PBEsol and the LDA: 18 values are off by a mean 8%, 6%, 29%, 42% and 40%, or with signs −2.6%, 3.0%, −29%, −42% and −40% (mark 10%); 11 changes are off by 38%, 20%, 38%, 48% and 43% of their mean size (mark 50%); the sign is right in 10, 11, 10, 9 and 10 of 11 (mark 80%). That passes.", "Undoped SrTiO₃ is slightly ferroelectric here in r²SCAN+rVV10 and PBEsol, but not in the LDA, so a change that undoes this can raise its permittivity. The real crystal isn't polar even when cold, because of its ions' quantum motion, which is left out here.", "A ferroelectric cell's permittivity is that of one frozen domain. So a dopant or strain that makes it more polar can lower it here, and yet raise it at room temperature, by bringing the Curie point nearer. No such permittivity has a check against measurements.", "A finer k-mesh moved a soft mode's force constant by up to 0.1 eV/Å² in rutile, anatase and SrTiO₃, which is about 3% of a permittivity of 100, and 30% of one of 1,000. Equivalent axes can differ by as much. Four cases were repeated whole on finer meshes, which moved their gaps by under 1%.", "In the first 63 repeats in Quantum ESPRESSO, with other potentials, PBEsol's 1/ε differed by a median 3%. Soft crystals differed more: KTaO₃'s permittivity was about 330 here and 2,500 there, and BaO's 109 and 75.", "A doped cell is one arrangement, and not an average over them. So the arrangement, and the cell's shape, can decide the sign of a change, and of a trend with the share.", "The learned potential slightly favours polar forms. Of the first 135 cells that were searched again from another seed, two ended lower, by 1 and 4 meV per formula unit. "], "doubts": ["Some of these results are doubtful; see the notes after them."], "static_permittivity_normal_to_the_film": {"r²SCAN+rVV10": 127, "PBEsol": 101, "LDA": 89.9}, "static_permittivity_along_a_b_c": {"r²SCAN+rVV10": [94.8, 239, 59.5], "PBEsol": [107, 168, 66.0], "LDA": [79.5, 153, 53.1]}, "mean_static_permittivity": {"r²SCAN+rVV10": 131, "PBEsol": 114, "LDA": 95.2}, "principal_static_permittivities": {"r²SCAN+rVV10": [59.5, 94.7, 239], "PBEsol": [65.3, 105, 171], "LDA": [52.7, 79.4, 153]}, "optical_permittivity_along_a_b_c": {"PBEsol on the r²SCAN+rVV10 structure": [5.65, 5.77, 5.73], "PBEsol": [5.63, 5.73, 5.7], "LDA": [5.63, 5.76, 5.72]}, "normal to the film": {"static_permittivity's_numerical_range": {"r²SCAN+rVV10": [108, "no upper bound"], "PBEsol": [94.7, 108], "LDA": [81.7, "no upper bound"]}, "permittivity_between_fields_of_±1_MV_per_cm": {"r²SCAN+rVV10": 98.8, "PBEsol": 125, "LDA": 89.3}, "polarisation_gained_in_each_field_uC_per_cm2": {"r²SCAN+rVV10": [8.0, 9.31], "PBEsol": [6.95, 15.05], "LDA": [6.49, 9.14]}, "energy_stored_in_each_field_J_per_cm3": {"r²SCAN+rVV10": [3.59, 4.07], "PBEsol": [3.25, 5.51], "LDA": [3.04, 4.48]}}, "soft_mode_along_a_b_c_per_cm": {"r²SCAN+rVV10": [88, 35, 169], "PBEsol": [88, 93, 145], "LDA": [94, 40, 175]}, "its_share_of_the_ions'_permittivity": {"r²SCAN+rVV10": [0.12, 0.24, 0.53], "PBEsol": [0.26, 0.66, 0.13], "LDA": [0.18, 0.16, 0.43]}, "the_cell's_lowest_and_highest_optical_vibration_per_cm": {"PBEsol": [53, 810]}, "gap_eV": {"r²SCAN+rVV10": 2.36, "PBEsol": 2.04, "LDA": 2.03, "HSE06": 3.5, "dielectric-dependent hybrid": 3.57}, "dielectric-dependent_hybrid's_share_of_exact_exchange": 0.175, "space_group": {"r²SCAN+rVV10": "P1, barely polar", "PBEsol": "P1, with a polar distortion", "LDA": "P1, with a polar distortion"}, "a_b_c_A": {"r²SCAN+rVV10": [3.856, 3.857, 3.882], "PBEsol": [3.848, 3.855, 3.878], "LDA": [3.814, 3.817, 3.848]}, "angles_deg": {"r²SCAN+rVV10": [89.9, 89.9, 90.3], "PBEsol": [89.8, 89.9, 90.2], "LDA": [89.8, 89.8, 90.3]}, "volume_per_formula_unit_A3": {"r²SCAN+rVV10": 57.74, "PBEsol": 57.53, "LDA": 56.0}, "mean_polar_shift_of_Ti_along_a_b_c_A": {"r²SCAN+rVV10": [0.001, 0.003, -0.006], "PBEsol": [0.002, 0.024, -0.005], "LDA": [0.001, 0.007, -0.005]}, "polarisation_of_the_ions'_shifts_by_formal_charges_uC_per_cm2": {"r²SCAN+rVV10": 0.7, "PBEsol": 3.9, "LDA": 1.5}, "mean_angle_at_the_anions_that_join_octahedra_deg": {"r²SCAN+rVV10": 172.1, "PBEsol": 169.5, "LDA": 170.1}, "as_a_film": {"normal_along_a_b_c": [0.58, 0.58, 0.57], "mean_stress_in_the_plane_GPa": {"r²SCAN+rVV10": -0.1, "PBEsol": 0.1, "LDA": 0.0}, "energy_over_the_stress-free_cell_meV_per_formula_unit": {"r²SCAN+rVV10": 0.6, "PBEsol": 0.5, "LDA": 1.0}}, "what_explains_them_in_r²SCAN+rVV10": {"by_element": {"Sr": {"mean_bond_A": 2.712, "shortest_bond_A": 2.595, "coordination": 11.3, "largest_shift_A": 0.08, "mean_PBEsol_born_charge_along_a_b_c_e": [2.59, 2.52, 2.65]}, "La": {"mean_bond_A": 2.668, "shortest_bond_A": 2.549, "coordination": 11.0, "largest_shift_A": 0.09, "mean_PBEsol_born_charge_along_a_b_c_e": [4.11, 4.39, 4.32]}, "Ti": {"mean_bond_A": 1.948, "shortest_bond_A": 1.923, "coordination": 6.0, "largest_shift_A": 0.03, "mean_PBEsol_born_charge_along_a_b_c_e": [6.35, 6.61, 6.46]}, "Al": {"mean_bond_A": 1.917, "shortest_bond_A": 1.909, "coordination": 6.0, "largest_shift_A": 0.0, "mean_PBEsol_born_charge_along_a_b_c_e": [3.92, 3.85, 3.98]}, "O": {"largest_shift_A": 0.32, "mean_PBEsol_born_charge_along_a_b_c_e": [-2.9, -2.97, -2.97]}}, "framework's_bonds": {"ideal": 24, "lost": 0, "new": 0}, "valence_edge": {"over_the_mean_potential_at_the_oxygen_cores_eV": 122.2, "elements'_shares": {"O": 0.97}}, "conduction_edge": {"over_the_mean_potential_at_the_oxygen_cores_eV": 124.57, "elements'_shares": {"Ti": 0.96}}}, "changes": {"from": "perovskite SrTiO₃ with 1 La for Sr and 1 Al for Ti in 4 formula units, in the lowest arrangement found, stress-free", "1000 over the mean static permittivity": {"r²SCAN+rVV10": -0.2, "PBEsol": 0.5, "LDA": 0.9, "methods_agree_on_the_sign": "too close to tell"}, "the gap, in eV": {"r²SCAN+rVV10": 0.0, "PBEsol": 0.0, "LDA": -0.01, "HSE06": -0.01, "dielectric-dependent hybrid": 0.0, "methods_agree_on_the_sign": "too close to tell"}}, "r²SCAN+rVV10_structure": {"cell_A": [[3.847, 3.848, 0.034], [3.865, -3.865, 0.0], [0.018, 0.017, -7.765]], "fractional_positions": {"Sr": "0.0007 0.9997 0.4923; 0.9997 0.0002 0.0101; 0.4996 0.5001 0.0070", "La": "0.5013 0.4991 0.4884", "Ti": "0.0004 0.4995 0.7536; 0.5005 0.9998 0.7511; 0.5001 0.0000 0.2478", "Al": "0.0000 0.4999 0.2497", "O": "0.9966 0.4966 0.4986; 0.0020 0.5036 0.0012; 0.2163 0.2152 0.7498; 0.5019 0.0051 0.5006; 0.2595 0.2650 0.2545; 0.4978 0.9964 0.9990; 0.2902 0.7112 0.7401; 0.2415 0.7539 0.2559; 0.7097 0.2890 0.7463; 0.7833 0.7852 0.7481; 0.7587 0.2456 0.2502; 0.7402 0.7349 0.2559"}}, "notes_on_the_results": {"doubts": ["In r²SCAN+rVV10 and the LDA a vibration that carries a dipole is so soft that the static permittivity normal to the film is uncertain by more than 20%.", "The functionals differ more than twofold on the polarisation of its ions' shifts, so their static permittivities are for different states.", "The dopants have one of several orientations to the film, the same at every strain. In the stress-free cell, PBEsol's permittivity is 110 normal to this plane, and 110 to 132 over the planes that are equivalent without dopants or distortions.", "In PBEsol a field of 1 MV/cm seems to switch the cell to another polarisation or form, which may even lie slightly lower, so the permittivity between the fields includes that jump, and may not be reversible.", "In PBEsol and the LDA the cell is polar, so its permittivity may be a frozen ferroelectric's, and far from that at room temperature."]}, "run_times": ["a search with the learned potential PET-MAD, 2 runs (20 atoms): 79 to 91 s each on 16 vCPUs (AMD EPYC, Intel Xeon).", "PBEsol relaxation in VASP, 5 runs (20 atoms): 171 to 287 s each on 16 vCPUs (AMD EPYC, Intel Xeon).", "PBEsol forces on displaced atoms in VASP, 14 runs (20 atoms): 586 to 1,183 s each on 16 vCPUs (AMD EPYC).", "r²SCAN+rVV10 relaxation in VASP, 4 runs (20 atoms): 362 to 1,617 s each on 16 vCPUs (AMD EPYC, Intel Xeon).", "PBEsol permittivity and Born charges by perturbation theory in VASP, 3 runs (20 atoms): 465 to 780 s each on 16 vCPUs (AMD EPYC, Intel Xeon).", "r²SCAN+rVV10 forces on displaced atoms in VASP, 10 runs (20 atoms): 475 to 1,242 s each on 16 vCPUs (AMD EPYC, Intel Xeon).", "r²SCAN+rVV10 relaxation under constant forces in VASP, 3 runs (20 atoms): 731 to 1,262 s each on 16 vCPUs (AMD EPYC).", "r²SCAN+rVV10 levels on a fine mesh in VASP (20 atoms): 449 s on 16 vCPUs (AMD EPYC).", "PBEsol relaxation under constant forces in VASP, 2 runs (20 atoms): 302 to 794 s each on 16 vCPUs (AMD EPYC).", "PBEsol levels on a fine mesh in VASP, 3 runs (20 atoms): 118 to 228 s each on 16 vCPUs (AMD EPYC, Intel Xeon).", "LDA relaxation in VASP, 2 runs (20 atoms): 162 to 315 s each on 16 vCPUs (Intel Xeon).", "LDA forces on displaced atoms in VASP, 6 runs (20 atoms): 120 to 770 s each on 16 vCPUs (AMD EPYC, Intel Xeon).", "LDA permittivity and Born charges by perturbation theory in VASP (20 atoms): 570 s on 16 vCPUs (Intel Xeon).", "LDA relaxation under constant forces in VASP, 2 runs (20 atoms): 190 to 624 s each on 16 vCPUs (AMD EPYC).", "LDA levels on a fine mesh in VASP (20 atoms): 202 s on 16 vCPUs (AMD EPYC).", "HSE06 single point in VASP, 2 runs (20 atoms): 337 to 406 s each on 32 vCPUs (AMD EPYC, Intel Xeon).", "dielectric-dependent hybrid single point in VASP (20 atoms): 398 s on 32 vCPUs (AMD EPYC)."]}